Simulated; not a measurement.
{"formula": "Th(SeO3)2", "space_group": "P2_1/c", "property": "refractive index and optical absorption", "method": {"name": "r²SCAN by independent particles, moved to HSE06's gap, without excitons, local fields, phonons or spin–orbit coupling", "program": "dft", "known_error": "In our tests on 54 crystals with direct gaps over 1.2 eV, it missed the refractive index measured below the gap by 3% on average, while Abbe numbers were about a quarter too high, and absorption near the edge was often only half the measured."}, "notes": ["Coordinates of k are in the reciprocal axes of the conventional cell.", "The remaining notes are on the crystal's structure and ground state.", "The gap in r²SCAN is typically 20 to 30% too narrow, by our tests."], "values": {"refractive_index_at_long_wavelengths": 1.89, "electronic_permittivity": 3.57, "refractive_index_at_589_nm": 1.92, "refractive_index_at_589_nm_by_polarisation": {"perpendicular to the ab plane": 1.87, "along b": 1.95, "along a": 1.95}, "birefringence_at_long_wavelengths": 0.08, "birefringence_at_589_nm": 0.086, "abbe_number": 40, "onset_of_direct_absorption_at_1_per_μm_eV": 5.8, "onset_above_band_gap_eV": 0.23, "onset_of_direct_absorption_at_10_per_μm_eV": 6.23, "direct_absorption_at_589_nm_per_μm": 0, "efficiency_of_an_ideal_solar_cell_0.5_μm_thick_by_direct_absorption_percent": 0.0}, "structure": {"cell": {"a": 7.206, "b": 10.872, "c": 8.734, "beta": 125.11}, "sites": [["Th", "4e", 0.245, 0.0983, 0.4843], ["Se", "4e", 0.1946, 0.7145, 0.9321], ["Se", "4e", 0.2884, 0.0673, 0.0663], ["O", "4e", 0.0122, 0.6022, 0.916], ["O", "4e", 0.06, 0.7425, 0.208], ["O", "4e", 0.1666, 0.0903, 0.1841], ["O", "4e", 0.3827, 0.6056, 0.9545], ["O", "4e", 0.4083, 0.2085, 0.0987], ["O", "4e", 0.4766, 0.0194, 0.7863]], "relaxed_in": "r²SCAN", "starting_structure": "a calculated one from the Materials Project"}, "ground_state": {"method": "r²SCAN", "program": "dft", "energy_above_hull_meV_per_atom": 0, "magnetic_order": "none"}, "notes_on_the_results": {"notes": ["Every transition is moved up by 1.07 eV, which makes the least direct gap 5.67 eV, as in HSE06. The band gap in HSE06 is 5.56 eV, and without phonons nothing is absorbed between the two.", "The transition across r²SCAN's least direct gap, at the zone-boundary point k = (0.5, 0, 0), is forbidden or nearly so: its Kane energy 2|p|²/m is under 0.01 eV. The first transition at that point whose mean Kane energy is 1 eV or more lies 0.74 eV higher.", "Some polarisation reaches 1 per μm at 5.71 eV, and at 5.86 eV all of them do, a spread of 0.15 eV. The first polarisation lies along b and the last at 12° from a, 90° apart.", "Up to 13 eV, the mean ε₂, smoothed by 0.1 eV, has peaks of 5.1 at 7.8 eV and 4.0 at 11.4 eV.", "The onsets share the error of HSE06's gap. In our tests on crystals other than halides to which it gave 4 to 6 eV, HSE06 missed 14 measured band gaps by 0.4 eV on average, nearly always too narrow, and 28 edges of absorption by as much, either way."]}, "run_times": {"this_property": ["HSE06 single point with band energies (36 atoms, 12 k-points, bands at 8 k-points): 57 s on 16 vCPUs (AMD EPYC).", "r²SCAN single point with independent-particle optics (36 atoms, 32 k-points, 324 bands, k·p interpolation between the k-points): 86 s on 16 vCPUs (AMD EPYC).", "r²SCAN single point with independent-particle optics (36 atoms, 32 k-points, 1 k-point for the optics, 119 empty bands): 29 s on 16 vCPUs (AMD EPYC).", "Together these used 46 vCPU-minutes."]}}